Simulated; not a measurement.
{"formula": "Y11Nb3O24", "space_group": "P1", "property": "piezoelectric response", "method": {"name": "r²SCAN, from the Berry phases and stresses of strained cells, the Born charges and the vibrations at Γ, at 0 K", "program": "dft", "known_error": "In our tests of r²SCAN on three crystals like wurtzite, d₃₃ was 2 to 20% from the measured one, and a soft crystal's coefficients, or those whose electrons' and atoms' parts largely cancel, can be much further off."}, "notes": ["The coefficients are the independent ones of one domain, in Voigt's notation, with x along a and y in the plane of a and b. e is for a held strain, and d for a free crystal. Both change sign in the inverted crystal.", "The remaining notes are on the crystal's structure and ground state.", "In a wide-gap oxide of Ti, V, Nb, Ta, Mo or W, the gap in r²SCAN is typically 0 to 15% below the measured edge of absorption, by our tests."], "structure": {"cell": {"a": 8.298, "b": 8.341, "c": 8.4, "alpha": 70.84, "beta": 72.43, "gamma": 71.55}, "sites": [["Y", "1a", 0, 0, 0], ["Y", "1a", 0.0204, 0.8065, 0.6688], ["Y", "1a", 0.1928, 0.3597, 0.8846], ["Y", "1a", 0.2224, 0.1716, 0.547], ["Y", "1a", 0.3222, 0.9756, 0.2096], ["Y", "1a", 0.4964, 0.4984, 0.4829], ["Y", "1a", 0.5272, 0.3044, 0.1543], ["Y", "1a", 0.6888, 0.8657, 0.3792], ["Y", "1a", 0.715, 0.6658, 0.0452], ["Y", "1a", 0.8331, 0.4644, 0.6923], ["Y", "1a", 0.8868, 0.1964, 0.3512], ["Nb", "1a", 0.1001, 0.5956, 0.2815], ["Nb", "1a", 0.4001, 0.6835, 0.8271], ["Nb", "1a", 0.6059, 0.0815, 0.7666], ["O", "1a", 0.0108, 0.3782, 0.4073], ["O", "1a", 0.034, 0.2408, 0.7827], ["O", "1a", 0.0963, 0.1706, 0.1104], ["O", "1a", 0.1175, 0.0065, 0.4537], ["O", "1a", 0.1865, 0.802, 0.1727], ["O", "1a", 0.2107, 0.8894, 0.7831], ["O", "1a", 0.2713, 0.5255, 0.0262], ["O", "1a", 0.2862, 0.5992, 0.6936], ["O", "1a", 0.3163, 0.4416, 0.3597], ["O", "1a", 0.3969, 0.2278, 0.6747], ["O", "1a", 0.4436, 0.0749, 0.354], ["O", "1a", 0.4725, 0.1635, 0.9811], ["O", "1a", 0.5074, 0.8576, 0.8767], ["O", "1a", 0.5357, 0.7502, 0.2789], ["O", "1a", 0.5816, 0.6678, 0.6145], ["O", "1a", 0.6076, 0.5138, 0.9248], ["O", "1a", 0.6816, 0.417, 0.2542], ["O", "1a", 0.6988, 0.2913, 0.6364], ["O", "1a", 0.7441, 0.9874, 0.5636], ["O", "1a", 0.777, 0.0915, 0.1902], ["O", "1a", 0.8136, 0.9446, 0.8689], ["O", "1a", 0.9042, 0.7136, 0.1715], ["O", "1a", 0.9418, 0.5673, 0.8504], ["O", "1a", 0.9678, 0.6764, 0.486]], "relaxed_in": "r²SCAN", "starting_structure": "a guess, made by putting other elements into another crystal's structure, and relaxing or resizing it with learned potentials"}, "values": {"largest_longitudinal_e_C_per_m2": 1.44, "largest_longitudinal_d_pC_per_N": 10.3, "largest_shear_d_pC_per_N": 16.3, "size_of_hydrostatic_d_pC_per_N": 4.8, "largest_longitudinal_g_mV_m_per_N": 46.5, "largest_thickness_coupling_k2_percent": 4.7, "largest_shear_thickness_coupling_k2_percent": 6.4, "largest_clamped_film_e31f_C_per_m2": 1.19, "largest_harvesting_figure_GPa": 6.7, "e_C_per_m2": {"e11": -0.38, "e12": -0.15, "e13": -0.15, "e14": -0.39, "e15": -0.04, "e16": -0.06, "e21": 0.21, "e22": 0.34, "e23": 0.71, "e24": -0.04, "e25": -0.25, "e26": -0.34, "e31": 0.42, "e32": 0.04, "e33": 0.47, "e34": 0.81, "e35": 0.01, "e36": -0.3}, "d_pC_per_N": {"d11": -1.3, "d12": 0.0, "d13": -0.6, "d14": -6.4, "d15": 0.6, "d16": -0.3, "d21": -0.3, "d22": 0.2, "d23": 3.2, "d24": 1.2, "d25": -4.0, "d26": -4.1, "d31": 1.2, "d32": -1.0, "d33": 2.9, "d34": 14.1, "d35": -2.3, "d36": -4.8}}, "ground_state": {"method": "r²SCAN", "program": "dft", "energy_above_hull_meV_per_atom": 0, "magnetic_order": "none"}, "notes_on_the_results": {"notes": ["Elastic constants, with the atoms free and no field: C₁₁ = 281, C₁₂ = 102, C₁₃ = 96.8, C₂₂ = 277, C₂₃ = 105, C₃₃ = 248, C₄₄ = 64.3, C₅₅ = 72.5 and C₆₆ = 77.8 GPa, among others.", "The longitudinal e is largest in size along (x, y, z) = (−0.34, 0.56, 0.75), at +1.44 C/m². Of that, −0.01 comes from the electrons with the atoms held, and +1.45 from the atoms' shifts.", "A plate's most nearly longitudinal thickness vibration has a coupling k² of up to 4.7%, with the plate's normal along (x, y, z) = (−0.31, 0.56, 0.77). Along it, the static permittivity with the cell held is 23.1, and the stiffness against stretching is 206 GPa. A shear thickness vibration's k² is up to 6.4%, with the normal along (x, y, z) = (−0.35, 0.00, 0.94). Its motion is along (x, y, z) = (−0.23, 0.97, 0.03), with an e of 0.96 C/m² in size and a stiffness at zero field of 59.3 GPa. The static permittivity along that normal is 25.7.", "In a film that its substrate holds in the plane, the transverse coefficient e₃₁,f, which is the charge on its faces for a stretch in the plane, is up to 1.19 C/m² in size, with the film's normal along (x, y, z) = (−0.28, 0.47, 0.84). With that normal, e₃₁,f is −1.19 C/m² for a stretch along (x, y, z) = (0.20, 0.88, −0.43), against −0.18 for one across that. Of the −1.19, −0.02 comes from the electrons with the atoms held, and −1.17 from the atoms' shifts. The harvesting figure e₃₁,f²/ε is up to 6.7 GPa, with the normal along (x, y, z) = (−0.19, 0.47, 0.86), where e₃₁,f is 1.18 C/m² in size and the film's relative permittivity is 23.7.", "In size, the largest longitudinal d is 10.3 pC/N, along (x, y, z) = (−0.33, 0.53, 0.78). The largest voltage coefficient g of a plate with electrodes on its faces, which is d over the free crystal's permittivity, both along its normal, is 46.5 mV m/N, along (x, y, z) = (−0.26, 0.56, 0.79). The largest shear coefficient of any cut is 16.3 pC/N in size, with the field along (x, y, z) = (−0.31, −0.07, 0.95), and the shear in a plane that contains the field. The hydrostatic coefficient, which is the polarisation that an equal pressure on all sides gives, is 4.8 pC/N in size."]}, "run_times": {"this_property": ["r²SCAN DFPT Γ-point phonons, permittivity and Born charges with their ground state (38 atoms, 3×3×3 k-mesh, further k-points of its own for the field's response): 6.2 min on 16 vCPUs (AMD EPYC).", "r²SCAN single point with Berry-phase polarisation, 13 runs (38 atoms, 3×3×3 k-mesh): 16 to 23 s each on 16 vCPUs (AMD EPYC), summing to 4.1 min.", "Together these used 2.7 vCPU-hours."]}}